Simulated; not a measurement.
{"formula": "Ni9Zn2Ga", "space_group": "P4/mmm", "property": "plasma frequency and Fermi velocity", "method": {"name": "r²SCAN", "program": "The DFT code and BoltzTraP2 26.3.1", "known_error": "In our tests on 28 metals, its plasma frequencies missed the measured ones by 13% in the median and were mostly too high, most of all in the magnets Fe and FeSn, at 1.7 and 2.6 times the measured."}, "notes": ["BoltzTraP2 interpolated the bands from 980 irreducible k-points. The sums over the Fermi surface are at 300 K, without spin–orbit coupling. The plasma frequency is Drude's, unscreened. All electrons are taken to have one mean free path λ, which isn't calculated. Correlations that make electrons heavier are left out.", "These are the figures of the magnetic order that is given, and can change much with that order.", "The remaining notes are on the crystal's structure and ground state.", "r²SCAN can give a metal moments that are too large, or that the real one lacks, and can choose the wrong order."], "structure": {"cell": {"a": 3.539, "c": 10.582}, "sites": [["Ni", "1a", 0, 0, 0], ["Ni", "2e", 0, 0.5, 0.5], ["Ni", "2g", 0, 0, 0.3333], ["Ni", "4i", 0, 0.5, 0.1666], ["Zn", "2h", 0.5, 0.5, 0.3337], ["Ga", "1c", 0.5, 0.5, 0]], "relaxed_in": "r²SCAN", "starting_structure": "a calculated one from the Alexandria database"}, "values": {"plasma_frequency_eV": 4.56, "rms_fermi_velocity_1e5_m_per_s": 3.63, "resistivity_times_mean_free_path_1e-16_ohm_m2": 10.6, "lowest_plasma_frequency_eV": 4.26, "highest_plasma_frequency_eV": 4.7, "resistivity_times_mean_free_path_along_best_axis_1e-16_ohm_m2": 9.82, "resistivity_times_mean_free_path_along_worst_axis_1e-16_ohm_m2": 12.4, "spin_polarisation_of_current_percent": 26}, "ground_state": {"method": "r²SCAN", "program": "dft", "energy_above_hull_meV_per_atom": 16, "magnetic_order": "ferromagnetic"}, "notes_on_the_results": {"notes": ["The plasma frequency is 4.70 eV in the ab plane and 4.26 along c, with a root mean square of 4.56.", "The resistivity times λ is 9.82 × 10⁻¹⁶ Ω m² in the ab plane and 12.4 along c, with a harmonic mean of 10.6.", "The mean plasma frequency is 3.62 eV for the majority spin and 2.77 eV for the minority spin, which add in squares. In these sums the two spins have 0.12 and 0.54 states per eV and atom, with root-mean-square velocities of 6.70 and 2.45 × 10⁵ m/s. With one relaxation time, the current's spin polarisation is 26%, in favour of the majority spin."]}, "run_times": {"this_property": ["r²SCAN single point with band energies, 9 runs (12 atoms, 726 k-points, spin-polarised): from 24 s (bands at 164 k-points) to 1.8 min (bands at 320 k-points) on 16 vCPUs (Intel Xeon), summing to 8.0 min.", "BoltzTraP2, band interpolation and Boltzmann transport, 4 runs (12 atoms, 27 bands): from 11 s (72 irreducible k-points) to 27 s (980 irreducible k-points) on 4 vCPUs (AMD EPYC), summing to 62 s.", "Together these used 2.2 vCPU-hours."]}}